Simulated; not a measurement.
{"formula": "Sr2BiInS5", "space_group": "Cmc2_1", "property": "orbital make-up of the electronic states", "method": {"name": "r²SCAN+rVV10, with Löwdin's projections of the states", "program": "our DFT code", "known_error": "In our tests on 61 crystals, our DFT code and VASP agreed within 0.05 eV on a centre and 1 point on a share nine times in ten, but another choice of orbitals often changes a share by 10 to 60% of itself, and typically moves a centre by 0.1 eV, or by 0.3 for an early metal's d and 0.7 for a metal's p."}, "notes": ["Our DFT code projects the states on free atoms' orbitals, made orthogonal by Löwdin's method, and our own script averages over energy, so counts and shares are approximate.", "A shell's centre is the mean energy of the middle 80% of its filled states, over all its element's atoms, and its marks are the means around their 10% and 90% points. Its count includes its share of the bonds, so a formally empty shell has one too.", "Energies are from the valence-band top, and states are counted down to −17 eV. A shell may have gaps between its marks, so its centre is a mean and needn't be a level. Weight in a distant band can pull a mark far out, and the centre too.", "The shares of the highest filled and the lowest empty state are means over any states that are degenerate with them. Those within 0.3 eV can differ, since a flatter band nearby can outweigh that state.", "The rest of the states lies in shells that aren't named, such as most elements' outer s, or in no orbital, as between the atoms. Most metals' empty p shells aren't projected on, so their neighbours' counts and shares take in part of that weight.", "The empty d shell of Sr is projected on for the shares, and not for the counts.", "The d shell of Sr is wide enough to take in part of the neighbours' states, so its weight in the filled states can be too high.", "These states are calculated without spin–orbit coupling, which would split Bi 6p and In 5p.", "The remaining notes are on the crystal's structure and ground state.", "Without spin–orbit coupling, the gap in r²SCAN+rVV10 of a compound of Pb, Bi or Po can be far wider than the real one, as it is in PbTe and Bi₂Te₃.", "With spin–orbit coupling a gap in r²SCAN+rVV10 is usually too narrow, so it needn't be nearer the real one than the gap without."], "values": {"filled_shells": {"Bi 6s": {"electrons_per_atom": 2.0, "centre_eV": -9.75, "lower_mark_eV": -13.4, "upper_mark_eV": -2.1}, "Bi 6p": {"electrons_per_atom": 2.2, "centre_eV": null, "lower_mark_eV": null, "upper_mark_eV": -2.1}, "In 5s": {"electrons_per_atom": 1.0, "centre_eV": -6.54, "lower_mark_eV": -12.8, "upper_mark_eV": -3.8}, "In 5p": {"electrons_per_atom": 1.6, "centre_eV": null, "lower_mark_eV": null, "upper_mark_eV": -1.7}, "S 3p": {"electrons_per_atom": 5.0, "centre_eV": -2.09, "lower_mark_eV": -4.3, "upper_mark_eV": -0.8}}, "shares_within_0.3_eV_of_the_valence_band_top_percent": {"S 3p": 80, "Bi 6s": 12, "Sr 4d": 3, "Bi 6p": 2, "In 5p": 1, "the rest": 2}, "shares_within_0.3_eV_of_the_conduction_band_bottom_percent": {"In 5s": 34, "S 3p": 21, "Bi 6p": 13, "In 5p": 9, "Sr 4d": 4, "the rest": 19}, "shares_of_the_highest_filled_state_percent": {"S 3p": 81, "Bi 6s": 13, "Sr 4d": 2, "Bi 6p": 1, "In 5p": 1, "the rest": 2}, "shares_of_the_lowest_empty_state_percent": {"In 5s": 43, "S 3p": 20, "In 5p": 8, "Bi 6p": 5, "Sr 4d": 3, "the rest": 21}}, "structure": {"cell": {"a": 4.061, "b": 17.787, "c": 12.425}, "sites": [["Sr", "4a", 0, 0.1101, 0], ["Sr", "4a", 0, 0.1293, 0.3717], ["Bi", "4a", 0, 0.2174, 0.6603], ["In", "4a", 0, 0.4477, 0.2382], ["S", "4a", 0, 0.0448, 0.6244], ["S", "4a", 0, 0.2817, 0.0093], ["S", "4a", 0, 0.316, 0.3207], ["S", "4a", 0, 0.3634, 0.6824], ["S", "4a", 0, 0.4933, 0.9127]], "relaxed_in": "r²SCAN+rVV10", "starting_structure": "a calculated one from the Alexandria database"}, "ground_state": {"method": "r²SCAN+rVV10", "program": "our DFT code", "energy_above_hull_meV_per_atom": 0, "magnetic_order": "none"}, "notes_on_the_results": {"notes": ["Part of Bi 6p lies far down, among the s bands, which pull its lower mark down to −12.0 eV, and can pull its centre too, which comes out at −4.37 eV, so neither is given as a value.", "Part of In 5p lies far down, among the s bands, which pull its lower mark down to −12.8 eV, and can pull its centre too, which comes out at −6.14 eV, so neither is given as a value."]}, "run_times": {"this_property": ["Our DFT code, r²SCAN+rVV10 single point with density of states, 2 runs (18 atoms, 147 k-points, 980-point k-mesh for the density of states): 2.2 min each on 16 vCPUs (AMD EPYC).", "Of these, the runs added for the analysis of the shells (methods run: r²SCAN+rVV10) used 35 vCPU-minutes.", "Of these, the runs added for the analysis of the band edges (methods run: r²SCAN+rVV10) used 35 vCPU-minutes.", "A calculation may also rest on runs that weren't added for it."]}}